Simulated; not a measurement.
{"material": "amorphous SiO₂/largely crystalline HfO₂ with an oxide layer of 75% Tc and 25% Ba", "family": "dipole layers between amorphous silica and largely crystalline hafnia", "design": {"dopant": "Tc", "codopant": "Ba", "share": 25}, "added_cations_1e14_per_cm2": {"Ba": 1.81, "Tc": 5.44}, "method": "Learned potentials made this structure. NEP89 quenched the two films, and PET-MAD relaxed them, and then, with every mass set to 25 u, melted the middle of the stack at 5000 K, held it at 3200 K for 4.5 ps, cooled it to 1400 K in 9 ps and then to 100 K, and relaxed it. r²SCAN at 500 eV (PAW, Γ point, dipole correction) then relaxed it for up to 12 steps, towards 0.12 eV/Å. Atoms tagged 0 stayed where the potentials put them, and those tagged 2 moved as one body. The undoped stacks' and crystalline oxides' values were calculated beforehand in the DFT code, with the same PAW files. A threshold shift is the vacuum step of a blank, which is the same stack with a layer of HfO₂, less this stack's. In trials with Tc alone, no chain of bonds joined the silica to the hafnia in 8 of 11 cells. The shift of such a cell is that of two separate faces with the oxide between them, and not of a bonded gate stack.", "check_against_measurements": "This method missed its check: for six elements, differences between mean shifts were 0.32 V off, where 0.25 was allowed and predicting no change gives 0.44. That supports a large change's direction, and not its size. The other quantities are unchecked. No measured shift was compared for Ba. No measured shift was compared for Tc.", "limits": "There is no silicon channel, gate metal or fixed charge, and the layer was put at the interface by hand. The potentials have no explicit long-range electrostatics. PET-MAD's energies favour large dipoles more than r²SCAN's do, so it probably exaggerates differences between layers. The slab's free faces can set its gap. The melt's height is fixed by an assumed volume for each oxide, which the added thickness mostly repeats.", "note": "This is one small glass. Its step scatters from glass to glass by 0.6 to 1.2 V, depending on the layer, so only the mean of many is a prediction. A state's shares are as the DFT code divides it among the atoms, and another division would give other shares.", "zero_of_the_shifts": "The blank only adds HfO₂ to HfO₂, which should shift nothing, yet its vacuum step lies 0.26 ± 0.05 V from that of the stack with no layer, for an unknown cause. So the zero of these shifts is unsure by about that much, and those from the blank were mostly more negative than the measured ones.", "r2SCAN": {"vacuum_step_hafnia_less_silica_eV": -1.483, "slab_gap_eV": 0.638, "highest_filled_state_shares": {"O": 0.95, "Si": 0.05, "Hf": 0.0, "Tc": 0.0, "Ba": 0.0}, "lowest_empty_state_shares": {"O": 0.45, "Si": 0.0, "Hf": 0.03, "Tc": 0.51, "Ba": 0.01}, "threshold_shift_V": -0.371, "largest_force_left_eV_per_angstrom": 0.75, "dopants": {"Ba": {"effective_coordination_number": 6.93, "oxygen_bond_angstrom": 2.736, "share_of_its_oxygens_on_Si": 0.19, "share_of_its_oxygens_on_Hf": 0.5}, "Tc": {"effective_coordination_number": 4.23, "oxygen_bond_angstrom": 1.744, "share_of_its_oxygens_on_Si": 0.08, "share_of_its_oxygens_on_Hf": 0.46}}, "Si_O_Si_bridges": 47, "oxygens_on_one_Si": 3, "O_O_bonds": 0}, "structure_from_the_learned_potentials": {"cell_angstrom": [10.5, 10.5, 32.0], "elements": "O O O O O O O O O O Si O O Si O Si O Si Si Si O O Si O Si Si O O O O O O O O O Si Si Si Si O O O O Si Si Si Si O O O O O O Si O Si Si Si O Si Si O O O Si O O O O O O O Hf O O Hf O O O Hf Hf O Hf O Hf Hf Hf Hf O Hf O O Hf O O O Hf Hf Hf O O O O O O O O O O O O Hf Hf O Hf Hf O O O Hf O O Hf O O O O O Hf O O O O O O Hf O O Hf O O O O Hf O O O O O Tc O Tc O O O O O O O O O O Ba Tc Ba O Tc Tc Tc O O O O O O", "tags": "0000001010011001100101110011100000010111111100110101001010111010101111111112112222111122112121221122222111122212112212111111212121221221221122221111111111111111111111111111111", "positions_angstrom": [[5.554, 1.892, 6.37], [6.562, 4.452, 5.862], [10.26, 9.547, 7.807], [0.335, 1.472, 8.926], [4.855, 10.169, 7.734], [3.696, 0.195, 5.394], [8.573, 2.477, 12.064], [0.95, 10.071, 5.48], [1.564, 8.797, 12.49], [6.982, 8.707, 7.835], [5.445, 3.518, 6.664], [3.469, 7.691, 13.524], [4.959, 0.221, 18.665], [2.313, 3.588, 6.298], [0.058, 5.784, 8.073], [3.588, 7.054, 9.737], [1.33, 4.735, 10.217], [0.138, 5.9, 6.458], [1.889, 1.726, 8.53], [4.521, 8.158, 12.393], [4.656, 7.613, 8.64], [2.071, 7.051, 9.142], [1.834, 7.295, 13.138], [7.95, 3.659, 9.728], [2.177, 0.62, 5.854], [10.296, 10.442, 9.136], [6.268, 4.553, 12.562], [4.635, 1.309, 11.687], [6.584, 1.482, 10.375], [8.821, 9.131, 5.777], [3.919, 3.954, 6.206], [5.776, 3.847, 8.254], [0.394, 7.495, 6.109], [2.238, 0.575, 7.462], [6.264, 9.827, 5.594], [5.827, 0.163, 11.373], [7.304, 8.705, 6.222], [3.167, 1.804, 11.349], [0.797, 6.071, 9.457], [8.755, 8.39, 11.647], [8.881, 10.485, 9.942], [6.444, 5.731, 10.214], [3.701, 8.047, 10.983], [2.612, 4.84, 11.226], [7.601, 5.665, 6.304], [6.919, 4.729, 9.058], [8.708, 9.971, 11.499], [5.099, 9.627, 12.515], [7.612, 5.646, 7.926], [3.796, 5.527, 10.311], [9.173, 5.46, 5.858], [10.042, 0.008, 12.326], [2.057, 3.175, 7.845], [10.387, 9.056, 6.265], [0.875, 9.808, 10.195], [5.102, 0.3, 6.25], [6.699, 5.959, 11.782], [5.566, 8.991, 8.6], [6.638, 5.347, 15.298], [1.07, 10.125, 11.782], [7.737, 2.458, 10.771], [7.103, 7.134, 5.767], [5.806, 7.128, 12.358], [1.957, 2.213, 5.431], [9.545, 6.996, 11.859], [1.336, 4.87, 5.948], [5.811, 9.595, 10.078], [8.274, 6.009, 12.133], [3.006, 3.374, 11.766], [10.197, 6.745, 10.406], [2.898, 1.649, 9.761], [7.356, 0.003, 12.175], [2.535, 10.388, 19.032], [9.849, 4.056, 21.035], [1.306, 8.672, 19.249], [1.281, 7.066, 25.074], [1.222, 4.248, 22.755], [4.814, 4.332, 22.344], [8.28, 5.7, 26.55], [10.031, 4.401, 26.179], [4.783, 1.817, 25.077], [4.783, 5.698, 26.546], [10.066, 5.505, 22.51], [8.292, 1.6, 22.977], [1.15, 2.908, 21.202], [8.182, 8.04, 21.137], [6.529, 9.65, 26.176], [6.534, 4.404, 26.177], [0.494, 2.099, 16.216], [6.484, 0.179, 22.467], [6.529, 8.177, 24.784], [1.288, 6.76, 22.952], [1.28, 1.815, 25.078], [1.32, 9.529, 22.547], [1.28, 8.506, 26.599], [8.279, 0.448, 26.553], [4.824, 8.065, 21.405], [10.013, 0.165, 22.497], [10.029, 9.652, 26.177], [3.032, 2.927, 24.792], [10.031, 2.927, 24.791], [8.278, 8.507, 26.596], [4.784, 3.257, 26.603], [7.993, 0.014, 18.32], [8.265, 9.548, 22.684], [3.072, 6.876, 21.055], [4.736, 1.463, 22.81], [4.777, 0.448, 26.549], [10.031, 8.177, 24.787], [3.031, 8.178, 24.787], [2.507, 1.273, 20.589], [8.28, 7.065, 25.072], [3.032, 5.304, 22.395], [8.253, 4.058, 22.896], [4.78, 7.066, 25.072], [3.032, 4.401, 26.179], [1.312, 1.569, 22.886], [1.282, 5.696, 26.547], [8.553, 8.068, 19.198], [6.489, 5.38, 22.469], [8.588, 5.298, 18.25], [6.508, 2.659, 14.637], [1.336, 8.015, 21.211], [8.751, 4.116, 14.148], [8.282, 3.258, 26.603], [8.283, 6.708, 22.888], [10.028, 5.648, 24.591], [3.307, 9.404, 20.729], [8.281, 1.815, 25.078], [4.746, 9.471, 22.823], [1.28, 3.255, 26.606], [3.023, 0.399, 24.592], [6.452, 6.792, 21.006], [3.031, 5.65, 24.592], [10.026, 0.399, 24.593], [3.077, 0.27, 22.422], [4.78, 8.506, 26.6], [6.528, 0.4, 24.592], [9.882, 9.45, 18.836], [6.446, 9.311, 20.912], [1.278, 0.447, 26.551], [6.532, 5.65, 24.589], [6.534, 2.928, 24.789], [3.029, 9.653, 26.177], [0.738, 0.499, 18.423], [1.022, 10.155, 14.929], [2.003, 0.91, 12.08], [6.209, 3.849, 17.988], [9.829, 1.651, 21.102], [1.326, 8.838, 15.93], [10.388, 8.584, 16.859], [1.526, 2.607, 17.482], [2.668, 9.192, 16.946], [9.923, 9.482, 20.829], [2.251, 5.851, 12.428], [8.465, 3.086, 16.571], [7.112, 4.144, 20.813], [2.681, 4.094, 20.759], [10.118, 6.911, 21.067], [6.321, 0.176, 16.176], [6.954, 1.62, 21.02], [4.817, 6.781, 22.986], [8.975, 1.383, 14.396], [8.309, 2.866, 21.446], [4.804, 2.908, 20.053], [0.764, 3.102, 18.953], [7.926, 3.77, 18.045], [6.359, 10.108, 17.769], [7.069, 4.186, 14.171], [8.463, 2.684, 19.306], [1.56, 7.42, 14.93], [2.974, 1.608, 17.76], [6.186, 8.447, 17.706], [2.198, 4.032, 16.899], [0.124, 6.916, 13.034]]}, "structure_after_r2SCAN": {"cell_angstrom": [10.5, 10.5, 32.0], "elements": "O O O O O O O O O O Si O O Si O Si O Si Si Si O O Si O Si Si O O O O O O O O O Si Si Si Si O O O O Si Si Si Si O O O O O O Si O Si Si Si O Si Si O O O Si O O O O O O O Hf O O Hf O O O Hf Hf O Hf O Hf Hf Hf Hf O Hf O O Hf O O O Hf Hf Hf O O O O O O O O O O O O Hf Hf O Hf Hf O O O Hf O O Hf O O O O O Hf O O O O O O Hf O O Hf O O O O Hf O O O O O Tc O Tc O O O O O O O O O O Ba Tc Ba O Tc Tc Tc O O O O O O", "tags": "0000001010011001100101110011100000010111111100110101001010111010101111111112112222111122112121221122222111122212112212111111212121221221221122221111111111111111111111111111111", "positions_angstrom": [[5.554, 1.892, 6.37], [6.562, 4.452, 5.862], [10.26, 9.547, 7.807], [0.335, 1.472, 8.926], [4.855, 10.169, 7.734], [3.696, 0.195, 5.394], [8.543, 2.568, 12.116], [0.95, 10.071, 5.48], [1.557, 8.76, 12.518], [6.982, 8.707, 7.835], [5.445, 3.518, 6.664], [3.431, 7.618, 13.552], [4.346, -0.83, 19.088], [2.313, 3.588, 6.298], [0.058, 5.784, 8.073], [3.603, 7.026, 9.748], [1.355, 4.665, 10.178], [0.138, 5.9, 6.458], [1.889, 1.726, 8.53], [4.527, 8.072, 12.449], [4.656, 7.613, 8.64], [2.064, 7.028, 9.202], [1.81, 7.234, 13.123], [7.934, 3.648, 9.735], [2.177, 0.62, 5.854], [10.296, 10.442, 9.136], [6.175, 4.409, 12.506], [4.57, 1.172, 11.713], [6.553, 1.495, 10.477], [8.821, 9.131, 5.777], [3.919, 3.954, 6.206], [5.776, 3.847, 8.254], [0.394, 7.495, 6.109], [2.238, 0.575, 7.462], [6.264, 9.827, 5.594], [5.822, 0.096, 11.411], [7.304, 8.705, 6.222], [3.14, 1.751, 11.356], [0.798, 6.021, 9.465], [8.733, 8.319, 11.623], [8.882, 10.45, 9.945], [6.459, 5.71, 10.247], [3.74, 7.987, 11.02], [2.621, 4.786, 11.201], [7.601, 5.665, 6.304], [6.919, 4.729, 9.058], [8.697, 9.904, 11.484], [5.158, 9.522, 12.573], [7.612, 5.646, 7.926], [3.811, 5.488, 10.305], [9.173, 5.46, 5.858], [10.024, -0.061, 12.327], [2.057, 3.175, 7.845], [10.387, 9.056, 6.265], [0.871, 9.786, 10.193], [5.102, 0.3, 6.25], [6.68, 5.856, 11.836], [5.566, 8.991, 8.6], [5.234, 4.549, 15.215], [1.056, 10.073, 11.784], [7.688, 2.505, 10.834], [7.103, 7.134, 5.767], [5.773, 6.99, 12.467], [1.957, 2.213, 5.431], [9.502, 6.915, 11.867], [1.336, 4.87, 5.948], [5.821, 9.579, 10.086], [8.248, 5.924, 12.204], [3.021, 3.328, 11.777], [10.176, 6.625, 10.436], [2.884, 1.628, 9.768], [7.371, -0.037, 12.182], [1.972, 9.362, 19.265], [9.391, 3.016, 21.339], [0.736, 7.636, 19.517], [0.845, 5.866, 25.307], [0.81, 3.126, 23.042], [4.42, 3.16, 22.56], [7.845, 4.5, 26.782], [9.595, 3.201, 26.411], [4.347, 0.617, 25.31], [4.347, 4.497, 26.779], [9.697, 4.462, 22.744], [7.811, 0.353, 23.22], [0.71, 1.813, 21.505], [7.768, 6.913, 21.288], [6.093, 8.45, 26.409], [6.098, 3.204, 26.41], [0.234, 1.692, 16.496], [6.05, -0.994, 22.708], [6.094, 6.977, 25.017], [0.929, 5.624, 23.16], [0.844, 0.615, 25.311], [0.79, 8.392, 22.664], [0.844, 7.306, 26.832], [7.843, -0.752, 26.786], [4.403, 6.941, 21.58], [9.498, -1.008, 22.712], [9.593, 8.451, 26.41], [2.596, 1.726, 25.025], [9.595, 1.727, 25.023], [7.842, 7.306, 26.829], [4.348, 2.057, 26.836], [7.301, -1.24, 18.498], [7.814, 8.313, 22.974], [2.705, 5.694, 21.241], [4.297, 0.282, 23.015], [4.342, -0.752, 26.781], [9.595, 6.977, 25.02], [2.595, 6.978, 25.019], [2.023, 0.179, 20.865], [7.844, 5.865, 25.304], [2.638, 4.156, 22.643], [7.741, 2.778, 23.197], [4.344, 5.865, 25.305], [2.596, 3.201, 26.412], [0.874, 0.406, 23.136], [0.846, 4.496, 26.78], [8.177, 6.836, 19.353], [6.039, 4.28, 22.698], [8.419, 3.76, 17.808], [6.017, 2.086, 14.203], [1.042, 6.868, 21.383], [7.875, 3.979, 14.776], [7.846, 2.058, 26.836], [7.856, 5.476, 23.08], [9.592, 4.448, 24.824], [2.802, 8.251, 20.958], [7.845, 0.614, 25.311], [4.305, 8.293, 23.03], [0.844, 2.055, 26.839], [2.588, -0.801, 24.825], [6.024, 5.676, 21.221], [2.595, 4.45, 24.825], [9.591, -0.801, 24.826], [2.619, -0.875, 22.649], [4.345, 7.305, 26.833], [6.092, -0.801, 24.825], [9.335, 8.37, 18.962], [6.019, 8.224, 21.109], [0.842, -0.754, 26.784], [6.097, 4.449, 24.822], [6.098, 1.728, 25.022], [2.594, 8.452, 26.41], [0.213, -0.578, 18.569], [0.682, 9.661, 15.332], [1.954, 0.886, 12.091], [5.86, 2.656, 18.146], [9.36, 0.644, 21.437], [1.008, 8.228, 16.132], [10.079, 7.652, 16.909], [1.233, 1.935, 17.86], [2.301, 8.402, 17.278], [9.145, 8.621, 20.908], [2.212, 5.801, 12.391], [7.799, 1.293, 16.662], [6.75, 3.051, 21.025], [2.262, 2.965, 21.032], [9.719, 5.934, 21.349], [5.367, -1.47, 16.57], [6.538, 0.546, 21.269], [4.396, 5.616, 23.189], [9.07, 1.457, 14.295], [7.836, 1.764, 21.722], [4.372, 1.804, 20.239], [0.325, 2.1, 19.317], [7.543, 2.327, 18.024], [5.621, 8.784, 18.216], [6.3, 3.756, 14.212], [8.073, 1.509, 19.464], [1.529, 7.085, 14.933], [2.498, 0.726, 18.107], [5.343, 7.139, 18.529], [2.045, 3.383, 17.608], [0.089, 6.893, 13.042]]}, "run_times": ["melt and quench of 2 cells with the learned potential PET-MAD, 64 runs (175 atoms): 2,248 to 10,662 s each on 4 vCPUs (AMD EPYC, Intel Xeon).", "r²SCAN relaxation, 127 runs (175 atoms): 218 to 2,602 s each on 16 vCPUs (AMD EPYC, Intel Xeon).", "HSE06 single point, 2 runs (175 atoms): 895 to 1,028 s each on 16 vCPUs (AMD EPYC)."]}